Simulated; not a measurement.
{"formula": "La2RuSn2", "space_group": "C2/m", "property": "relaxed structure and formation energy", "method": {"name": "r²SCAN", "program": "dft", "known_error": "On alloys and other crystals with few anions or none in our tests, it missed measured formation enthalpies by 0.05 eV per atom and volumes by 1.5% on average. Its competing phases and elements may have used any of our builds. Put on one zero, their energies agreed within 0.13 meV per atom in nine of ten, but about one magnetic run in fifty ended in another state."}, "notes": ["The values with spin–orbit coupling rest on a further run, with no atom moved and the spins started along c. All the others leave it out.", "The hull is built from a list of measured and predicted phases of these elements, in the same method. Most of those were relaxed by a learned potential and then loosely by DFT, which in a few left the potential's cell as it was.", "In our tests the cohesive energies of 22 transition metals missed by 0.4 eV per atom on average, and a compound carries its elements' errors in proportion.", "The states at the Fermi level are averaged over about 0.1 eV.", "A label such as La1 counts that element's sites, in the structure's order.", "The formation energy is relative to double hcp La, hcp Ru and grey Sn.", "Our list of phases has no other structure of this formula, so none was compared.", "r²SCAN puts grey tin, the reference for Sn, about 0.1 eV per atom too far below white tin, the metal (against the real difference in Mehl et al., arXiv:2010.07168). So a metal's formation energy can be about 0.1 eV too high for each Sn atom, as our fit to measured intermetallics also finds, with a wide scatter. That changes its energy above the hull only where elemental Sn is a competing phase."], "caution": "Some of these results are doubtful; see the notes after them.", "values": {"formation_energy_eV_per_atom": -0.667, "energy_above_hull_meV_per_atom": 76, "cohesive_energy_eV_per_atom": 4.8, "band_gap_eV": 0.0, "states_at_fermi_level_per_eV_per_atom": 0.69, "unenhanced_sommerfeld_coefficient_mJ_per_K2_per_mol_of_atoms": 1.63, "density_g_per_cm3": 7.44, "volume_Å3_per_atom": 27.5, "magnetic_order": "ferromagnetic", "kind_of_order_is_decided_in_this_method": false, "net_moment_μB_per_formula_unit": 0.42, "formation_energy_with_spin_orbit_eV_per_atom": -0.671, "band_gap_with_spin_orbit_eV": 0.0, "states_at_fermi_level_with_spin_orbit_per_eV_per_atom": 0.69, "dimensions_of_bonding": 3, "is_polar": false, "nearest_neighbours_Å": {"Ru–Sn": 2.65, "La–Ru": 3.18, "La–Sn": 3.22}, "neighbours": {"La1": "4 Ru (1 at 3.18, 2 at 3.28 and 1 at 3.68 Å), 7 Sn at 3.26 to 3.56 Å and 4 La (1 at 3.94, 2 at 4.10 and 1 at 4.13 Å)", "La2": "6 Sn at 3.22 to 3.51 Å, 6 La at 3.77 to 4.14 Å and 2 Ru at 3.83 Å", "Ru": "4 Sn (2 at 2.65, 1 at 2.67 and 1 at 2.76 Å), 4 La (1 at 3.18, 2 at 3.28 and 1 at 3.68 Å) and 2 Ru at 3.38 Å", "Sn1": "3 Ru (2 at 2.65 and 1 at 2.67 Å), 1 Sn at 3.22 Å and 6 La at 3.22 to 3.56 Å", "Sn2": "1 Ru at 2.76 Å, 1 Sn at 3.09 Å and 7 La at 3.26 to 3.51 Å"}, "lowest_mixture_of_other_formulas": [{"formula": "LaRuSn", "space_group": "C2/m", "share_of_atoms": 0.6, "formation_energy_eV_per_atom": -0.627, "structure_is_by_analogy": true}, {"formula": "LaSn", "space_group": "Cmcm", "share_of_atoms": 0.4, "formation_energy_eV_per_atom": -0.919, "structure_is_from": "the Materials Project"}], "energy_above_that_mixture_meV_per_atom": 76}, "structure": {"cell": {"a": 11.783, "b": 4.696, "c": 11.538, "beta": 120.52}, "sites": [["La", "4i", -0.0087, 0, 0.1661], ["La", "4i", 0.1856, 0, 0.603], ["Ru", "4i", 0.2764, 0, 0.1167], ["Sn", "4i", 0.3419, 0, 0.9265], ["Sn", "4i", 0.4976, 0, 0.6327]], "relaxed_in": "r²SCAN", "before_relaxation": {"source": "a guess, made by putting other elements into a structure that a learned potential had relaxed, and scaling its cell", "space_group": "C2/m", "cell": {"a": 12.086, "b": 4.656, "c": 11.456, "beta": 119.91}, "sites": [["La", "4i", 0.0011, 0, 0.1734], ["La", "4i", 0.1855, 0, 0.6077], ["Ru", "4i", 0.2791, 0, 0.1213], ["Sn", "4i", 0.3396, 0, 0.929], ["Sn", "4i", 0.4997, 0, 0.6283]]}}, "notes_on_the_results": {"notes": ["DFT reaches this structure both by itself and after a learned potential has taken the relaxation's first steps. No distortion of lower symmetry was looked for, except any that an order of spins or orbitals brings, so the crystal may be unstable against one.", "The magnetic order is undecided, since the lowest states are too close to rank with confidence. DFT often gives a metal weak moments that the real one lacks, so this one's may not be real."]}, "run_times": {"relaxation_and_ground_state": ["The learned potential PET-MAD, first guess at the structure, which DFT may not use (10 atoms): 13 s on 4 vCPUs (AMD EPYC).", "r²SCAN single point, 3 runs (10 atoms): from 22 s (160 k-points, light settings) to 28 s (40 k-points, spin-polarised) on 4 vCPUs (AMD EPYC), summing to 76 s.", "r²SCAN single point, 9 runs: from 15 s (10 atoms, 160 k-points, spin-polarised, light settings) to 96 s (20 atoms, 80 k-points, spin-polarised, light settings) on 16 vCPUs (AMD EPYC), summing to 6.4 min.", "r²SCAN relaxation, 3 runs (10 atoms): from 22 s (160 k-points, 7 steps) to 82 s (192 k-points, spin-polarised, 7 steps) on 16 vCPUs (AMD EPYC), summing to 2.2 min.", "r²SCAN single point with band energies (10 atoms, 384 k-points, bands at 270 k-points, spin-polarised): 62 s on 16 vCPUs (AMD EPYC).", "r²SCAN single point with density of states (10 atoms, 100 k-points, 800-point k-mesh for the density of states, spin-polarised): 27 s on 16 vCPUs (AMD EPYC).", "r²SCAN+SOC single point with density of states (10 atoms, 100 k-points, 800-point k-mesh for the density of states): 85 s on 16 vCPUs (AMD EPYC).", "Together these used 3.2 vCPU-hours."]}}